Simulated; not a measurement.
{"formula": "Ba2ZnO2F2", "space_group": "I4/mmm", "property": "surface energy and band edges", "of": {"face": "(1 0 5)", "termination": "half a plane of O, with BaF at 0.86 Å beneath it as cut"}, "method": {"name": "r²SCAN on a slab, with HSE06 for the band edges that are marked so", "program": "dft", "known_error": "In our tests on ten faces, ionisation energies were on average 0.4 eV off in HSE06 and 0.8 in r²SCAN, and up to 1.1 and 1.7 too low (MgO), and seven faces' affinities 0.3 and 0.4 eV off on average, and up to 0.9 and 1.2; the surface energy is untested."}, "notes": ["The band edges are the crystal's own, and leave out the face's states in the gap.", "The cut leaves half of one plane on each side, and a face that ends in a whole plane can have very different values.", "The cut breaks 12.0 Ba–F (2.74 to 2.95 Å), 8.0 Ba–O (2.70 Å), 4.0 Zn–F (2.49 Å) and 2.0 Zn–O (2.02 Å) bonds per nm², for the two new faces together.", "The slab is bare and stoichiometric. A learned potential (PET-OMat) chose its cut and starting positions, from which r²SCAN relaxed it, with its middle held. A reconstruction may have been missed.", "The remaining notes are on the crystal's structure and ground state.", "The gap of an oxide of Zn, Cd, In or tetravalent Sn in r²SCAN is often half the real one."], "caution": "Some of these results are doubtful; see the notes after them.", "values": {"surface_energy_J_per_m2": 0.62, "ionisation_energy_eV": 2.68, "electron_affinity_eV": 0.75, "ionisation_energy_hse06_eV": 3.39, "electron_affinity_hse06_eV": 0.42, "gap_at_face_eV": 1.5, "empty_surface_states_below_conduction_bottom_eV": 0.42, "tensile_surface_stress_averaged_over_directions_N_per_m": -0.3, "outer_atoms_move_out_from_slab_middle_A": {"O": -0.18}}, "structure": {"cell": {"a": 4.046, "c": 14.025}, "sites": [["Ba", "4e", 0, 0, 0.3725], ["Zn", "2a", 0, 0, 0], ["O", "4c", 0, 0.5, 0], ["F", "4e", 0, 0, 0.1774]], "relaxed_in": "r²SCAN", "starting_structure": "a calculated one from the Alexandria database", "slab": {"atoms": 112, "thickness_A": 18.4, "surface_cell": {"a": 8.09, "b": 12.47, "gamma": 99.3}}}, "ground_state": {"method": "r²SCAN", "program": "dft", "energy_above_hull_meV_per_atom": 66, "magnetic_order": "none"}, "notes_on_the_results": {"notes": ["The lowest of the face's empty states lies only 1.18 eV under the vacuum level, and so may reach well outside the face."]}, "run_times": {"this_property": ["The learned potential PET-OMat, first guess at the structure, which DFT may not use (7 atoms): 8 s on 4 vCPUs (AMD EPYC).", "The learned potential PET-OMat, screening and relaxations of candidate slabs, 3 runs (at most 128 atoms): from 39 s (1 face) to 3.6 min (12 faces) on 16 vCPUs, summing to 5.7 min.", "r²SCAN relaxation in a fixed cell, 2 runs (16 k-points, cell with vacuum, 4 steps): 18 s (14 atoms) and 24 s (21 atoms) on 4 vCPUs (Intel Xeon).", "r²SCAN relaxation in a fixed cell, 4 runs (cell with vacuum): from 22 s (28 atoms, 9 k-points, 7 steps) to 86 s (112 atoms, 4 k-points, 6 steps) on 16 vCPUs, summing to 3.0 min.", "r²SCAN single point, 8 runs: from 5 s (14 atoms, 9 k-points, cell with vacuum) to 1.8 min (28 atoms, 16 k-points, cell with vacuum) on 4 vCPUs (Intel Xeon), summing to 4.2 min.", "r²SCAN single point, 4 runs (cell with vacuum): from 21 s (70 atoms, 2 k-points) to 48 s (70 atoms, 6 k-points) on 16 vCPUs, summing to 2.2 min.", "r²SCAN single point with band energies, 3 runs (cell with vacuum): from 13 s (21 atoms, 25 k-points, bands at 23 k-points) to 99 s (112 atoms, 6 k-points, bands at 17 k-points) on 16 vCPUs, summing to 3.0 min.", "r²SCAN single point with band energies, 2 runs (7 atoms, bands at 1 k-point): 7 s (72 k-points) and 8 s (75 k-points) on 4 vCPUs (Intel Xeon).", "HSE06 single point with band energies (7 atoms, 72 k-points, bands at 1 k-point): 11 s on 16 vCPUs (AMD EPYC).", "HSE06 single point, 3 runs (cell with vacuum): from 5 s (14 atoms, 9 k-points) to 52 s (70 atoms, 2 k-points) on 16 vCPUs, summing to 1.7 min.", "Together these used 4.6 vCPU-hours.", "These runs were for 3 cuts of its faces together."]}}